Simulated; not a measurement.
{"series": "Knocking Zn, kicked with any ligands of its own, off bare amorphous InGaZnO₄, along the normal, after a modification (O replaced by 2 Cl)", "what_changes": "the coverage, and with it the site", "about": "These values are gathered from the members' own records, and the series may have further members that aren't given here. A pair of members is compared in the methods that have both. The methods disagree on it if two put it in opposite orders, each by more than any stated margin, and it's otherwise too close to tell if one is within that margin. Signs are counted likewise. A percentage is null where the mean size is within the margin. Agreement between methods doesn't show that they're right.", "quantities": [{"quantity": "the least kick that takes it off, in eV", "methods_and_checks": ["Molecular dynamics in r²SCAN in VASP, on few k-points, with each threshold found to within 3%. Where surfaces are compared, each has one site, chosen for its few bonds to the host, and beside a foreign atom if any is. It needn't be the easiest site. A group's atoms all get the same velocity, and the threshold for a recoil of just one of them could be quite different. A sample was searched again in other functionals. Three thresholds in r²SCAN were checked against electron-beam damage. A threshold's largest part is the energy to free an atom, which was checked by 24 elements' cohesive energies, without zero-point or spin–orbit terms. In r²SCAN those are a mean of 0.36 eV (6%) off, and the differences between elements 0.51 eV (25%), of which 94% have the right sign. The three thresholds meet the marks that were set beforehand, and those differences miss theirs, of 20%. Neither check has a surface of this sort, so it's unchecked."], "members": [{"member": "none: Zn from atom 72, with 3 bonds to O", "r²SCAN": 11.3}, {"member": "9 in the cell, or 7.7 per nm²: ZnCl₄Ga from atom 74, with 2 bonds to Cl", "note": "ZnCl₅Ga leaves. Its own record lists doubts.", "r²SCAN": 2.42}]}, {"quantity": "the frozen removal energy, in eV", "methods_and_checks": ["In VASP, on few k-points. The energy to take the kicked atoms far away with every atom frozen, theirs and the slab's, as single points on the r²SCAN structure. The slab and the free atoms are each neutral, and each the lowest that a few starting spins led to. The other methods start from r²SCAN's electronic states, and only rVV10 has long-range dispersion. Nothing relaxes, so it's more than a desorption energy. It can't be measured."], "members": [{"member": "none: Zn from atom 72, with 3 bonds to O", "r²SCAN": 6.97, "r²SCAN+rVV10": 7.17, "PBEsol": 6.81, "RPBE": 5.42, "HSE06": 6.95}, {"member": "9 in the cell, or 7.7 per nm²: ZnCl₄Ga from atom 74, with 2 bonds to Cl", "note": "Its own record lists doubts.", "r²SCAN": 4.67, "r²SCAN+rVV10": 5.08, "PBEsol": 4.45, "RPBE": 3.63, "HSE06": 4.75}], "agreement": {"margin": 0.1, "all methods": {"on_each_member's_sign": {"agree": 2, "disagree": 0}, "on_each_pair's_order": {"agree": 1, "disagree": 0}}, "r²SCAN+rVV10 against r²SCAN": {"on_each_member's_sign": {"agree": 2, "disagree": 0}, "on_each_pair's_order": {"agree": 1, "disagree": 0}, "mean_difference": 0.305, "mean_absolute_difference_as_percent_of_the_mean_size": 5.2, "mean_absolute_difference_in_changes_between_members_as_percent_of_their_mean_size": 9.1}, "PBEsol against r²SCAN": {"on_each_member's_sign": {"agree": 2, "disagree": 0}, "on_each_pair's_order": {"agree": 1, "disagree": 0}, "mean_difference": -0.19, "mean_absolute_difference_as_percent_of_the_mean_size": 3.3, "mean_absolute_difference_in_changes_between_members_as_percent_of_their_mean_size": 2.6}, "RPBE against r²SCAN": {"on_each_member's_sign": {"agree": 2, "disagree": 0}, "on_each_pair's_order": {"agree": 1, "disagree": 0}, "mean_difference": -1.29, "mean_absolute_difference_as_percent_of_the_mean_size": 22.3, "mean_absolute_difference_in_changes_between_members_as_percent_of_their_mean_size": 22.2}, "HSE06 against r²SCAN": {"on_each_member's_sign": {"agree": 2, "disagree": 0}, "on_each_pair's_order": {"agree": 1, "disagree": 0}, "mean_difference": 0.03, "mean_absolute_difference_as_percent_of_the_mean_size": 0.9, "mean_absolute_difference_in_changes_between_members_as_percent_of_their_mean_size": 4.3}}}]}